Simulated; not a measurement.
{"formula": "Ba2ScInO6", "space_group": "Fm-3m", "property": "magnetic moments under pressure", "method": {"name": "r²SCAN, from cells of slightly less and more volume with the shape and atoms relaxed, at 0 K", "program": "dft", "known_error": "In our tests of r²SCAN on three strongly magnetic metals, the net moment's fall with pressure was within 12% of the measured one in two of them, but three times too small in YFe₂, and in 29 crystals whose d ln m/d ln V was 1 or more, another meta-GGA found no magnetic order in half, and typically differed by a factor of two in the rest."}, "notes": ["The remaining notes are on the crystal's structure and ground state.", "r²SCAN can give a metal moments that are too large, or that the real one lacks, and can choose the wrong order."], "caution": "The crystal's structure or ground state is in some doubt; see the notes after the results.", "structure": {"cell": {"a": 8.411}, "sites": [["Ba", "8c", 0.25, 0.25, 0.25], ["Sc", "4a", 0, 0, 0], ["In", "4b", 0.5, 0.5, 0.5], ["O", "24e", 0.2466, 0, 0]], "relaxed_in": "r²SCAN", "starting_structure": "a calculated one from the Alexandria database"}, "values": {"log_moment_slope_with_log_volume": 0.25, "hydrostatic_bulk_modulus_GPa": 120}, "ground_state": {"method": "r²SCAN", "program": "dft", "energy_above_hull_meV_per_atom": 118, "magnetic_order": "ferromagnetic"}, "notes_on_the_results": {"notes": ["With 2% less and more volume (steps of 0.02 in ln V), and the shape and atoms relaxed, in the same magnetic order, the pressure changes by +2.48 and −2.30 GPa, which is a bulk modulus of 120 GPa.", "The integral of the spin density's size, which is 0.24 μB per atom, changes by −0.52% when squeezed and by +0.49% when stretched, so d ln m/d ln V is 0.25. The net moment doesn't change.", "The remaining notes are on the crystal's structure and ground state.", "The crystal's carriers and moments are those of holes in its anions' p bands. A functional without exact exchange spreads such holes too far, and so can a hybrid on the same symmetric structure. A real crystal would probably trap them, on single anions or in bonds between two, and not be a magnetic metal."]}, "run_times": {"this_property": ["r²SCAN relaxation in a fixed cell, 3 runs (10 atoms, 9×9×9 k-mesh, spin-polarised): from 8 s (2 steps) to 12 s (3 steps) on 16 vCPUs, summing to 29 s."]}}